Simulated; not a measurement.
{"formula": "LiRhI4", "space_group": "C2/m", "property": "electric field gradients and quadrupole couplings", "method": {"name": "r²SCAN+rVV10", "program": "dft", "known_error": "In our tests on 74 crystals, 83 quadrupole couplings of various elements lay typically 10% from the measured ones, and within 25% four times in five, though small ones can be far off."}, "notes": ["The gradients are for atoms at rest. Vzz is the tensor's principal value of largest size. A coupling is the size of eQVzz/h, for the isotope's tabulated quadrupole moment Q (Stone, IAEA, INDC(NDS)-0833, 2021). A site's number counts its element's sites in the structure's order.", "Spin–orbit coupling is left out, which can move the gradients at and beside I. In our tests it moved some heavy elements' by next to nothing, and Bi's in Bi₂Se₃ by over half."], "caution": "The crystal's structure or ground state is in some doubt; see the notes after the results.", "structure": {"cell": {"a": 12.917, "b": 3.994, "c": 7.066, "beta": 99.96}, "sites": [["Li", "2a", 0, 0, 0], ["Rh", "2d", 0, 0.5, 0.5], ["I", "4i", 0.1161, 0, 0.3905], ["I", "4i", 0.375, 0, 0.1503]], "relaxed_in": "r²SCAN+rVV10", "starting_structure": "a calculated one from the Alexandria database"}, "values": {"sites": {"Li": {"Vzz_1e21_V_per_m2": 0.057, "asymmetry": 0.41, "isotope": "7Li", "quadrupole_coupling_size_MHz": 0.055, "highest_NQR_line_MHz": 0.028}, "Rh": {"Vzz_1e21_V_per_m2": -5.83, "asymmetry": 0.12}, "I1": {"Vzz_1e21_V_per_m2": -57.4, "asymmetry": 0.2, "Vzz_axis": "towards a neighbouring Li", "isotope": "127I", "quadrupole_coupling_size_MHz": 956, "highest_NQR_line_MHz": 284}, "I2": {"Vzz_1e21_V_per_m2": 58.1, "asymmetry": 0.17, "Vzz_axis": "towards a neighbouring Rh", "isotope": "127I", "quadrupole_coupling_size_MHz": 966, "highest_NQR_line_MHz": 288}}}, "ground_state": {"method": "r²SCAN+rVV10", "program": "dft", "energy_above_hull_meV_per_atom": 34, "magnetic_order": "none"}, "notes_on_the_results": {"notes": ["By Löwdin's projections, I1's p orbital along the axis of Vzz holds 1.94 electrons, and the two across it 1.57 each on average; I2's p orbital along the axis of Vzz holds 1.53 electrons, and the two across it 1.92 each on average. These counts move charge from anions to cations, so they compare only between sites with like neighbours, and to about 0.03 electron. In our tests such counts followed large changes of a gradient, but not always those of about 10%.", "The remaining notes are on the crystal's structure and ground state.", "In our tests on compounds of Rh, Ir, Pd, Pt or Au with oxygen or a halogen, so narrow a gap in r²SCAN+rVV10 was typically 45 to 65% narrower than HSE06's, which may itself be too wide."]}, "run_times": {"this_property": ["r²SCAN+rVV10 single point with electric field gradients (6 atoms, 225 k-points): 31 s on 4 vCPUs (Intel Xeon).", "r²SCAN+rVV10 single point (6 atoms, 225 k-points): 38 s on 4 vCPUs (Intel Xeon).", "Together these used 4.6 vCPU-minutes."]}}